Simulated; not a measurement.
{"material": "amorphous Ta₀.₆Sc₀.₄O₂.₁ on GaN", "family": "amorphous insulators on GaN and silicon carbide", "design": {"channel": "GaN", "host": "Ta", "guest": "Sc", "share": 0.4, "nitrogen": 0}, "what": "one cell of amorphous Ta₀.₆Sc₀.₄O₂.₁", "formula": "Sc13Ta19O67", "method": "Quenched from the melt with the learned potential PET-MAD, which also gave the vibrations, and relaxed with its cell in r²SCAN (our DFT code). The gap with vibrations is from one snapshot, so its difference from the gap at rest is noisy. A gap is at Γ. It passes over one filled level for every 20 anions, and up to as many empty ones that are spread over fewer than ten atoms. The optical permittivity is from r²SCAN in VASP.", "check_against_measurements": {"summary": "Barriers for holes were compared with 18 photoemission values from three groups, mostly of simple oxides on GaN. A change of insulator within one group's values was 0.63 eV off, against 1.03 eV for predicting no change, but among the metal oxides alone it was hardly better than predicting no change. Barriers for electrons failed the same check (1.6 eV off, no better than no change), and oxynitrides, the interface's own dipole and the other properties are unchecked.", "properties": {"barrier for holes": {"bar": "missed, with an error in a change of 0.63 eV, where 0.5 was allowed and predicting no change gives 1.03", "least_change_taken_as_resolved": "0.65 eV"}}, "failed": {"barrier for electrons": "an error in a change of 1.63 eV, against a bar of 0.50 and 1.60 for predicting no change"}}, "known_limit": "Against 12 measured cases on GaN and SiC, ten of this method's conduction edges were within about 0.8 eV, as often high as low. MgO's was about 3 eV too low, and that of an oxide of Al and Ti 1.5 eV too high. So a change in the barrier for electrons between insulators was no better than predicting none.", "caveats": ["By our own rule, a cell is partly crystallised if its cations' strongest Bragg peak is over half a perfect crystal's. Glassy ones have 0.15 to 0.4 of it, and some lie between.", "The hybrid's gaps of these glasses can miss those of real films by about 2 eV either way. Silica's is 9.9 eV against a measured 8.9 (Afanas'ev and Stesmans, 2000), and MgO's barriers on GaN are 2.3 eV for holes and 0.1 for electrons, against a measured 1.2 and 2.8 (Supardan and colleagues, 2019)."], "quench_ps": 13.8, "partly_crystallised": false, "density_g_cm3": 6.296, "optical_permittivity_zz": 4.111, "gap_ev": {"r2scan": 3.958, "hse06": 5.04, "dielectric_dependent_pbe0": 5.747, "dielectric_dependent_pbe0_with_vibrations": 5.601}, "cations": {"Sc": {"anions_around": 6.077, "median_bond_angstrom": 2.111}, "Ta": {"anions_around": 5.737, "median_bond_angstrom": 1.977}}, "largest_force_left_ev_angstrom": 0.047, "structure_from_learned_potential": {"lattice_angstrom": [[11.063, 0.0, 0.0], [0.0, 11.063, 0.0], [0.0, 0.0, 11.063]], "sites_fractional": [["O", 0.7135, 0.9982, 0.5123], ["Ta", 0.6855, 0.5484, 0.3946], ["O", 0.9325, 0.0306, 0.6618], ["O", 0.3885, 0.4831, 0.1566], ["Ta", 0.8471, 0.7884, 0.2373], ["Ta", 0.1558, 0.8539, 0.491], ["O", 0.5351, 0.1984, 0.5337], ["Ta", 0.4562, 0.8151, 0.6122], ["O", 0.4795, 0.3744, 0.6577], ["O", 0.4446, 0.6495, 0.6722], ["Sc", 0.4212, 0.8833, 0.2953], ["O", 0.7989, 0.0844, 0.8701], ["O", 0.8706, 0.537, 0.9999], ["O", 0.8208, 0.1164, 0.1115], ["O", 0.4072, 0.3672, 0.3689], ["Sc", 0.0435, 0.6269, 0.6864], ["Sc", 0.6372, 0.7756, 0.9808], ["Ta", 0.3074, 0.4691, 0.0081], ["O", 0.0661, 0.2372, 0.3901], ["Ta", 0.3055, 0.9953, 0.8125], ["O", 0.0398, 0.5354, 0.5284], ["O", 0.7953, 0.2061, 0.601], ["O", 0.2774, 0.2976, 0.0327], ["Sc", 0.0167, 0.6443, 0.0112], ["O", 0.8911, 0.3463, 0.1594], ["O", 0.2017, 0.5565, 0.7486], ["O", 0.2742, 0.8024, 0.5954], ["O", 0.1179, 0.1112, 0.1832], ["O", 0.6295, 0.5769, 0.0293], ["O", 0.5177, 0.7943, 0.1157], ["O", 0.9172, 0.7653, 0.3865], ["O", 0.1402, 0.4845, 0.3228], ["Sc", 0.9521, 0.1944, 0.2243], ["O", 0.3479, 0.1635, 0.7915], ["O", 0.9505, 0.9203, 0.161], ["O", 0.5191, 0.0281, 0.3429], ["O", 0.4053, 0.45, 0.8609], ["O", 0.4808, 0.8109, 0.4524], ["O", 0.609, 0.1728, 0.7525], ["Ta", 0.3236, 0.1404, 0.079], ["Ta", 0.9957, 0.8924, 0.768], ["Sc", 0.3322, 0.5354, 0.335], ["Sc", 0.1938, 0.107, 0.3556], ["O", 0.2647, 0.9347, 0.3793], ["O", 0.7375, 0.9291, 0.2578], ["O", 0.3753, 0.8705, 0.9038], ["Ta", 0.6601, 0.3081, 0.6329], ["O", 0.8669, 0.6139, 0.708], ["Ta", 0.7698, 0.4374, 0.0893], ["Ta", 0.3863, 0.2239, 0.6375], ["O", 0.2923, 0.524, 0.5157], ["O", 0.6984, 0.4195, 0.7481], ["O", 0.9891, 0.9608, 0.932], ["O", 0.7077, 0.6891, 0.2622], ["O", 0.2599, 0.338, 0.6417], ["O", 0.3177, 0.1667, 0.4881], ["O", 0.4051, 0.978, 0.6695], ["Ta", 0.6962, 0.0546, 0.3598], ["Sc", 0.5345, 0.6146, 0.1798], ["O", 0.0339, 0.7997, 0.6157], ["O", 0.9725, 0.6588, 0.1918], ["O", 0.0265, 0.7382, 0.8425], ["Sc", 0.7398, 0.0298, 0.6949], ["O", 0.3442, 0.1663, 0.2504], ["O", 0.4752, 0.1368, 0.0188], ["O", 0.0299, 0.2744, 0.6084], ["O", 0.1432, 0.7207, 0.392], ["Sc", 0.1096, 0.9555, 0.0832], ["O", 0.3175, 0.95, 0.1387], ["O", 0.3466, 0.7093, 0.2274], ["O", 0.6701, 0.4079, 0.4919], ["O", 0.821, 0.8551, 0.7529], ["O", 0.1615, 0.7809, 0.051], ["O", 0.6722, 0.4671, 0.2299], ["Ta", 0.7351, 0.7113, 0.6894], ["O", 0.859, 0.1372, 0.3743], ["Ta", 0.9573, 0.15, 0.5308], ["O", 0.6307, 0.2179, 0.3099], ["Ta", 0.3429, 0.5082, 0.6764], ["O", 0.075, 0.0174, 0.4787], ["O", 0.6408, 0.6634, 0.8206], ["O", 0.5164, 0.5805, 0.3611], ["O", 0.1512, 0.5242, 0.0119], ["O", 0.6733, 0.3404, 0.982], ["Ta", 0.0152, 0.5975, 0.3601], ["Sc", 0.6415, 0.1596, 0.9322], ["Ta", 0.4705, 0.2159, 0.3666], ["Sc", 0.1365, 0.3827, 0.4994], ["O", 0.6101, 0.857, 0.6788], ["Sc", 0.5902, 0.4896, 0.8751], ["O", 0.6921, 0.6606, 0.5316], ["O", 0.6565, 0.9603, 0.9795], ["O", 0.157, 0.9622, 0.7445], ["O", 0.375, 0.6386, 0.9843], ["O", 0.222, 0.0577, 0.9609], ["Ta", 0.3332, 0.7812, 0.0635], ["O", 0.8604, 0.5252, 0.3728], ["Ta", 0.827, 0.9803, 0.0149], ["O", 0.8058, 0.7954, 0.044]]}, "structure_after_r2scan": {"lattice_angstrom": [[10.967, 0.081, -0.23], [0.081, 10.993, 0.152], [-0.23, 0.152, 11.152]], "sites_fractional": [["O", 0.7145, 0.9832, 0.5155], ["Ta", 0.6972, 0.5589, 0.3966], ["O", 0.9261, 0.0199, 0.6595], ["O", 0.3887, 0.4942, 0.1511], ["Ta", 0.859, 0.7983, 0.2376], ["Ta", 0.1257, 0.8449, 0.474], ["O", 0.5425, 0.1983, 0.5305], ["Ta", 0.4334, 0.8216, 0.6189], ["O", 0.4869, 0.3707, 0.6601], ["O", 0.4278, 0.6562, 0.6801], ["Sc", 0.3981, 0.8844, 0.3052], ["O", 0.7968, 0.0884, 0.8601], ["O", 0.8716, 0.5385, 0.0121], ["O", 0.7978, 0.1202, 0.0899], ["O", 0.4154, 0.3763, 0.3614], ["Sc", 0.0397, 0.6135, 0.6901], ["Sc", 0.6492, 0.7654, 0.9696], ["Ta", 0.3061, 0.4768, 0.0037], ["O", 0.0561, 0.232, 0.3936], ["Ta", 0.2989, 0.0101, 0.817], ["O", 0.054, 0.5266, 0.5303], ["O", 0.7917, 0.1994, 0.6018], ["O", 0.2821, 0.3023, 0.0259], ["Sc", 0.017, 0.6499, 0.017], ["O", 0.8902, 0.3372, 0.1699], ["O", 0.2006, 0.5376, 0.7508], ["O", 0.2542, 0.824, 0.5888], ["O", 0.1122, 0.1148, 0.1846], ["O", 0.6308, 0.574, 0.0262], ["O", 0.5239, 0.7828, 0.0885], ["O", 0.9568, 0.7978, 0.3836], ["O", 0.1481, 0.4654, 0.3246], ["Sc", 0.9379, 0.1729, 0.2216], ["O", 0.3566, 0.1718, 0.8061], ["O", 0.9462, 0.9428, 0.1604], ["O", 0.5088, 0.0228, 0.3497], ["O", 0.4139, 0.4526, 0.8635], ["O", 0.4595, 0.806, 0.4633], ["O", 0.5947, 0.1698, 0.7472], ["Ta", 0.3294, 0.1456, 0.08], ["Ta", 0.9966, 0.8846, 0.765], ["Sc", 0.3393, 0.5473, 0.3418], ["Sc", 0.1884, 0.111, 0.3573], ["O", 0.2336, 0.9285, 0.3616], ["O", 0.7377, 0.9322, 0.2593], ["O", 0.3784, 0.8814, 0.8995], ["Ta", 0.664, 0.312, 0.633], ["O", 0.8606, 0.6101, 0.7033], ["Ta", 0.7712, 0.4368, 0.0967], ["Ta", 0.4033, 0.2076, 0.645], ["O", 0.3046, 0.5165, 0.518], ["O", 0.7111, 0.4074, 0.7561], ["O", 0.9887, 0.9532, 0.9293], ["O", 0.7228, 0.6994, 0.2656], ["O", 0.2713, 0.326, 0.6487], ["O", 0.3191, 0.1751, 0.4858], ["O", 0.3901, 0.002, 0.6664], ["Ta", 0.686, 0.046, 0.3648], ["Sc", 0.54, 0.6142, 0.1761], ["O", 0.029, 0.7906, 0.618], ["O", 0.9819, 0.6652, 0.2007], ["O", 0.0284, 0.727, 0.8422], ["Sc", 0.7289, 0.0261, 0.6944], ["O", 0.3377, 0.1714, 0.2498], ["O", 0.4842, 0.1381, 0.0315], ["O", 0.0321, 0.2638, 0.6114], ["O", 0.1696, 0.6977, 0.3904], ["Sc", 0.113, 0.9624, 0.0833], ["O", 0.3212, 0.9554, 0.1359], ["O", 0.3606, 0.7184, 0.2203], ["O", 0.681, 0.418, 0.4981], ["O", 0.8151, 0.8518, 0.7614], ["O", 0.1632, 0.7883, 0.055], ["O", 0.6802, 0.4747, 0.2345], ["Ta", 0.731, 0.7161, 0.6857], ["O", 0.8497, 0.1306, 0.3761], ["Ta", 0.9514, 0.1452, 0.5313], ["O", 0.6243, 0.2125, 0.3079], ["Ta", 0.3453, 0.4993, 0.682], ["O", 0.0689, 0.0151, 0.4817], ["O", 0.6431, 0.6553, 0.8129], ["O", 0.5245, 0.5884, 0.3571], ["O", 0.1457, 0.5233, 0.0163], ["O", 0.6756, 0.34, 0.988], ["Ta", 0.0373, 0.5851, 0.3601], ["Sc", 0.6433, 0.1607, 0.9359], ["Ta", 0.4664, 0.2204, 0.367], ["Sc", 0.1453, 0.3635, 0.5075], ["O", 0.5945, 0.8597, 0.6818], ["Sc", 0.5982, 0.4822, 0.8737], ["O", 0.6938, 0.6752, 0.5245], ["O", 0.6589, 0.952, 0.962], ["O", 0.1495, 0.965, 0.7518], ["O", 0.3505, 0.6483, 0.9663], ["O", 0.2187, 0.067, 0.9618], ["Ta", 0.3399, 0.7882, 0.0538], ["O", 0.8708, 0.5389, 0.3799], ["Ta", 0.8281, 0.9809, 0.0032], ["O", 0.8177, 0.7955, 0.0498]]}, "run_times": ["r²SCAN and HSE06 on the channel's crystal in our DFT code (4 atoms): 11 s on 16 vCPUs (Intel Xeon).", "melt, quench and vibrations of the glass with PET-MAD, 6 runs (99 atoms): 2,067 to 2,148 s each on 4 vCPUs (AMD EPYC).", "r²SCAN relaxation of the glass in our DFT code, 6 runs (99 atoms): 135 to 538 s each on 16 vCPUs (AMD EPYC, Intel Xeon).", "levels of the glass in our DFT code, once with HSE06 and twice with dielectric-dependent PBE0, 6 runs (99 atoms): 218 to 419 s each on 16 vCPUs (AMD EPYC).", "melt and quench of the insulator on the channel with PET-MAD, 10 runs (282 atoms): 587 to 1,859 s each on 16 vCPUs (AMD EPYC, Intel Xeon).", "r²SCAN relaxation of the stack in our DFT code, 10 runs (372 atoms): 340 to 882 s each on 16 vCPUs (AMD EPYC, Intel Xeon)."]}